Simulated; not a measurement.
{"formula": "Ba2MnAs2", "space_group": "Ibam", "property": "band gap", "method": {"name": "HSE06, without phonons or spin–orbit coupling", "program": "dft", "known_error": "We have no test on such magnets, and in our tests on 44 magnetic insulators of 3d metals HSE06 missed the measured gap by 0.7 eV on average."}, "notes": ["Whether the gap is direct is judged in the zone of the magnetic cell, which is twice as large as the crystal's primitive cell and folds its bands.", "The remaining notes are on the crystal's structure and ground state.", "r²SCAN+rVV10 can choose the wrong magnetic order, or give one to a crystal that really has none."], "structure": {"cell": {"a": 6.999, "b": 13.451, "c": 6.474}, "sites": [["Ba", "8j", 0.1846, 0.3579, 0], ["Mn", "4a", 0, 0, 0.25], ["As", "8j", 0.2025, 0.1069, 0]], "relaxed_in": "r²SCAN+rVV10", "starting_structure": "a calculated one from the Alexandria database"}, "values": {"band_gap_eV": 1.23, "gap_type": "direct", "least_direct_gap_eV": 1.23}, "ground_state": {"method": "r²SCAN+rVV10", "program": "dft", "energy_above_hull_meV_per_atom": 0, "band_gap_eV": 0.91, "magnetic_order": "antiferromagnetic"}, "run_times": {"this_property": ["HSE06 single point with band energies (20 atoms, 15 k-points, bands at 6 k-points, spin-polarised): 92 s on 16 vCPUs (AMD EPYC).", "HSE06 single point (20 atoms, 15 k-points, spin-polarised): 11 min on 16 vCPUs (AMD EPYC).", "Together these used 3.3 vCPU-hours."]}}